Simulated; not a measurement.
{"formula": "TlCuHg2F8", "space_group": "P-1", "property": "magnetic ground state among collinear orders", "method": {"name": "r²SCAN", "program": "dft", "known_error": "On oxides and halides that come out as metals without a U in our tests, it told rightly whether a magnet has a net moment or is an antiferromagnet in 25 of 44, and gave moments to 32 of 38 that have no magnetic order. Its competing phases and elements may have used any of our builds. Put on one zero, their energies agreed within 0.13 meV per atom in nine of ten, but about one magnetic run in fifty ended in another state."}, "notes": ["The moments are spins alone, and a site's is that within a sphere whose radius is about 0.4 of its atom's shortest bond.", "A label such as F2 counts that element's sites, in the structure's order.", "The values with spin–orbit coupling rest on a further run, with no atom moved and the spins started along c. All the others leave it out.", "Without a U, r²SCAN can turn an insulating oxide or halide with moments into a metal.", "r²SCAN can give a metal moments that are too large, or that the real one lacks, and can choose the wrong order."], "caution": "Some of these results are doubtful; see the notes after them.", "values": {"magnetic_order": "antiferromagnetic", "kind_of_order_is_decided_in_this_method": false, "net_moment_μB_per_formula_unit": 0.0, "site_moments_μB": {"Tl": [0.06, -0.06], "Cu": [0.74, -0.74], "F2": [0.05, -0.05], "F3": [0.06, -0.06]}, "with_spin_orbit": {"sizes_of_spin_moments_μB": {"Cu": 0.74}}, "without_it_on_the_same_k_points": {"sizes_of_spin_moments_μB": {"Cu": 0.74}}, "list_of_orders": [{"order": "the ground state's order (spins opposed in all of the Cu–Cu pairs at 3.92 Å, all at 5.46 Å and none at 7.97 Å)", "energy_meV_per_magnetic_atom": -1.8}, {"order": "spins opposed in none of the Cu–Cu pairs at 3.92 Å, all at 5.46 Å and none at 7.97 Å", "energy_meV_per_magnetic_atom": -0.2}, {"order": "parallel spins", "energy_meV_per_magnetic_atom": 0}, {"order": "spins opposed in none of the Cu–Cu pairs at 3.92 Å, all at 5.46 Å and all at 7.97 Å", "energy_meV_per_magnetic_atom": 0.1}]}, "structure": {"cell": {"a": 3.923, "b": 5.463, "c": 7.974, "alpha": 84.68, "beta": 88.96, "gamma": 85.18}, "sites": [["Tl", "1a", 0, 0, 0], ["Cu", "1b", 0, 0, 0.5], ["Hg", "2i", 0.4892, 0.471, 0.2627], ["F", "2i", 0.0395, 0.3169, 0.7696], ["F", "2i", 0.0542, 0.1705, 0.2854], ["F", "2i", 0.3957, 0.7706, 0.4778], ["F", "2i", 0.5025, 0.7548, 0.9757]], "relaxed_in": "r²SCAN", "starting_structure": "a calculated one from the Alexandria database"}, "ground_state": {"method": "r²SCAN", "program": "dft", "energy_above_hull_meV_per_atom": 61}, "notes_on_the_results": {"notes": ["By their coarse meshes of k-points, the list's energies can be several meV off.", "The magnetic order is undecided, since the lowest states are too close to rank with confidence. One of them has a net moment of 1.0 μB per formula unit, and the values are for another. Spins are opposed in all of the Cu–Cu pairs at 3.92 Å and in all at 5.46 Å. The spins form alternating (110) layers, 3.3 Å apart.", "This is the lowest state found from nine collinear starts. The list's distances and energies, per Cu, are from rougher runs with fewer k-points, on the structure relaxed from parallel spins. With the two compared states relaxed and with the full k-points, this state lies 3.2 meV per Cu below parallel spins. The list leaves out further states, from +0.5 up."]}}